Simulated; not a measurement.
{"formula": "PtSn3S8", "space_group": "R-3m", "property": "phonon spectrum", "method": {"name": "harmonic phonons by finite displacements in r²SCAN+rVV10", "program": "The DFT code for the forces and phonopy 4.13 for the interpolation, with our own scripts for the force constants and sums", "known_error": "In our tests of r²SCAN on insulators without moments, the highest optical frequency at Γ, without any longitudinal shift, was typically 1.3% from the measured one (91 crystals) and the entropy at 298 K 1.2% (62), with nine in ten within about 6 and 4%, but one soft polar mode was 30% too low."}, "notes": ["The force constants are from frozen waves at 4 distinct wavevectors, on a superlattice that is at least 14 Å across.", "The LO–TO splitting is from Born charges and ε∞ found by perturbation theory with r²SCAN.", "The optical frequencies at Γ are without the shift of the longitudinal modes.", "The sums over the modes are given whether or not the crystal survives to each temperature, and leave out anharmonicity and thermal expansion.", "An instability between the calculated wavevectors could be missed, as could a weak one to a uniform strain.", "The Debye temperature is that of a Debye spectrum with the same mean frequency, and can lie far from the usual one, which rests on the sound waves.", "The dispersion's lines are in the reciprocal axes of the conventional cell, and run from Γ up to the wave that doubles the primitive cell. A point with * is interpolated, which is least sure for the lowest branches, and can make a real mode imaginary. At ζ = 0 the longitudinal modes have their shift for that direction.", "Wavevectors q are in the reciprocal axes of the conventional cell.", "The values leave out spin–orbit coupling.", "The remaining notes are on the crystal's structure and ground state.", "The gap in r²SCAN+rVV10 is typically 20 to 30% too narrow, by our tests."], "values": {"has_imaginary_modes": false, "highest_frequency_cm-1": 346, "optical_frequencies_at_gamma_cm-1": [76, 76, 101, 108, 109, 109, 170, 170, 184, 201, 201, 213, 237, 237, 247, 247, 257, 257, 261, 289, 292, 292, 294, 294, 302, 317, 317, 322, 323, 329, 329, 336, 337], "highest_longitudinal_frequency_at_gamma_cm-1": 343, "frequencies_at_zone_boundary_cm-1": {"q = (0, 0, 3/2)": [23, 23, 43, 79, 79, 108, 108, 108, 112, 169, 169, 179, 207, 207, 217, 235, 235, 252, 252, 254, 254, 276, 287, 294, 294, 299, 299, 306, 314, 314, 316, 319, 327, 327, 333, 346], "q = (1/2, 0, 1/2)": [49, 54, 68, 76, 79, 89, 122, 130, 140, 146, 155, 163, 223, 223, 245, 246, 249, 255, 259, 261, 271, 278, 282, 292, 294, 297, 297, 304, 305, 315, 316, 319, 321, 325, 328, 337], "q = (0, 1/2, 1)": [52, 55, 73, 80, 80, 95, 120, 128, 134, 143, 157, 167, 220, 225, 238, 243, 255, 259, 261, 262, 276, 282, 284, 291, 293, 299, 299, 305, 310, 315, 316, 317, 320, 321, 323, 328]}, "dispersion_cm-1": {"(ζ, 0, 0)": {"ζ = 0": [0, 0, 0, 76, 76, 101, 108, 109, 114, 170, 177, 184, 201, 201, 213, 237, 247, 247, 252, 257, 261, 289, 292, 292, 294, 294, 300, 302, 317, 317, 322, 323, 329, 333, 336, 337], "ζ = 3/4*": [38, 45, 73, 74, 74, 100, 100, 117, 125, 163, 165, 174, 215, 223, 225, 234, 248, 251, 254, 262, 271, 279, 287, 289, 293, 294, 294, 305, 312, 316, 317, 319, 325, 328, 331, 336], "ζ = 3/2": [52, 55, 73, 80, 80, 95, 120, 128, 134, 143, 157, 167, 220, 225, 238, 243, 255, 259, 261, 262, 276, 282, 284, 291, 293, 299, 299, 305, 310, 315, 316, 317, 320, 321, 323, 328]}, "(ζ, ζ, 0)": {"ζ = 0": [0, 0, 0, 76, 76, 101, 108, 109, 114, 170, 177, 184, 201, 201, 213, 237, 247, 247, 252, 257, 261, 289, 292, 292, 294, 294, 300, 302, 317, 317, 322, 323, 329, 333, 336, 337], "ζ = 1/3*": [54, 58, 59, 90, 99, 100, 100, 132, 132, 143, 159, 159, 224, 245, 246, 248, 251, 255, 257, 258, 259, 282, 286, 289, 297, 299, 300, 307, 308, 314, 317, 317, 321, 321, 324, 328], "ζ = 1/2": [52, 55, 73, 80, 80, 95, 120, 128, 134, 143, 157, 167, 220, 225, 238, 243, 255, 259, 261, 262, 276, 282, 284, 291, 293, 299, 299, 305, 310, 315, 316, 317, 320, 321, 323, 328]}, "(0, 0, ζ)": {"ζ = 0": [0, 0, 0, 76, 76, 103, 108, 109, 109, 170, 170, 185, 201, 201, 213, 237, 237, 247, 247, 257, 257, 261, 289, 292, 292, 294, 294, 303, 317, 317, 323, 323, 329, 329, 336, 343], "ζ = 3/4*": [16, 16, 30, 77, 77, 108, 108, 108, 108, 170, 170, 182, 204, 204, 215, 236, 236, 250, 250, 255, 255, 268, 288, 293, 293, 296, 296, 304, 316, 316, 319, 322, 328, 328, 335, 345], "ζ = 3/2": [23, 23, 43, 79, 79, 108, 108, 108, 112, 169, 169, 179, 207, 207, 217, 235, 235, 252, 252, 254, 254, 276, 287, 294, 294, 299, 299, 306, 314, 314, 316, 319, 327, 327, 333, 346]}}, "density_of_states": {"bin_width_cm-1": 20, "percent_of_modes": [0, 1, 4, 6, 5, 5, 3, 4, 5, 0, 2, 6, 12, 5, 16, 13, 12, 0]}, "mean_frequency_cm-1": 225, "mean_frequency_by_element_cm-1": {"Pt": 152, "Sn": 143, "S": 264}, "debye_temperature_of_the_mean_frequency_K": 431, "widest_gap_cm-1": 16, "branch_groups": [{"branches": 12, "range_cm-1": [0, 185], "kinetic_energy_percent": {"Sn": 60, "S": 21, "Pt": 18}}, {"branches": 24, "range_cm-1": [201, 346], "kinetic_energy_percent": {"S": 89}}], "zero_point_energy_meV_per_atom": 41.8, "vibrational_free_energy_meV_per_atom": {"50 K": 41, "100 K": 39, "200 K": 24, "298 K": 0, "600 K": -115, "1000 K": -326}, "vibrational_entropy_J_per_K_mol_atoms": {"50 K": 2.7, "100 K": 8.1, "200 K": 19.2, "298 K": 27.7, "600 K": 44.1, "1000 K": 56.6}, "isochoric_heat_capacity_J_per_K_mol_atoms": {"50 K": 4.7, "100 K": 11.7, "200 K": 19.7, "298 K": 22.3, "600 K": 24.3, "1000 K": 24.7}, "isochoric_specific_heat_at_298_K_J_per_g_K": 0.332, "mean_on_site_force_constant_N_per_m": {"Pt": 352, "Sn": 190, "S": 141}, "rms_displacement_along_one_axis_at_298_K_Å": {"Pt": 0.081, "Sn": 0.098, "S": 0.097}, "rms_displacement_along_one_axis_at_0_K_Å": {"Pt": 0.029, "Sn": 0.038, "S": 0.049}, "rms_displacement_by_axis_at_298_K_Å": {"Pt": {"c": 0.104, "perpendicular to c": 0.066}, "Sn": {"c": 0.13, "perpendicular to c": 0.077}, "S": {"c": 0.111, "perpendicular to c": 0.089}}}, "structure": {"cell": {"a": 7.252, "c": 17.768}, "sites": [["Pt", "3a", 0, 0, 0], ["Sn", "9e", 0.5, 0, 0], ["S", "6c", 0, 0, 0.2502], ["S", "18h", 0.1565, 0.8435, 0.0778]], "relaxed_in": "r²SCAN+rVV10", "starting_structure": "a calculated one from the Alexandria database"}, "ground_state": {"method": "r²SCAN+rVV10", "program": "dft", "energy_above_hull_meV_per_atom": 15, "magnetic_order": "none"}, "notes_on_the_results": {"notes": ["The zone's boundary is listed only where a wave doubles the cell. The softest mode there has 45% of its kinetic energy on Sn, 31% on S and 24% on Pt, and moves the atoms mostly perpendicular to c."]}, "run_times": {"this_property": ["r²SCAN+rVV10 single point (12 atoms, 128 k-points): 17 s on 4 vCPUs (AMD EPYC).", "r²SCAN+rVV10 single point, 40 runs: from 9 s (12 atoms, 128 k-points) to 35 s (24 atoms, 64 k-points) on 16 vCPUs (AMD EPYC), summing to 14 min.", "r²SCAN DFPT permittivity and Born charges with their ground state (12 atoms, 108 k-points, further k-points of its own for the field's response): 37 s on 16 vCPUs (AMD EPYC).", "phonopy, phonon spectrum and thermal properties from given force constants (12 atoms): 3 s on 4 vCPUs (AMD EPYC).", "phonopy, phonon density of states from given force constants (12 atoms): 2 s on 4 vCPUs (AMD EPYC).", "phonopy, phonon dispersion from given force constants (12 atoms): 2 s on 4 vCPUs (AMD EPYC).", "Together these used 3.8 vCPU-hours."]}}